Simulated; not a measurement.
{"formula": "Ca2Pd2AgIn5", "space_group": "P4/mbm", "property": "Bader charges", "method": {"name": "r²SCAN, with Bader's analysis of the density", "program": "our DFT code", "known_error": "In our tests on over 100 crystals, our DFT code's and VASP's mean charges of an element differed by 0.01 e in the median, and by about 0.3 e at most, in perchlorates, where our DFT code's match a calculation with all the electrons."}, "notes": ["Sites are numbered by element in the order of the structure's list, and are given only where an element's atoms differ by 0.05 e or more.", "A Bader charge is not an oxidation state: in a salt it's usually smaller, and in an alloy it also counts how the atoms share the space.", "Our own script averages the atoms' charges, and gives any maximum of the density on a bond between two like atoms of a non-metal or metalloid to those atoms.", "Electrons between the atoms, as in an electride, count as an atom's unless the density has a maximum there."], "values": {"mean_charges_e": {"Ca": 1.38, "Pd": -1.02, "Ag": -0.3, "In": -0.09}, "charges_of_unlike_sites_e": {"In1": 0.1, "In2": -0.13}, "mean_basin_volumes_Å3": {"Ca": 14.3, "Pd": 23.3, "Ag": 23.4, "In": 25.1}}, "structure": {"cell": {"a": 10.193, "c": 4.311}, "sites": [["Ca", "4g", 0.1795, 0.6795, 0], ["Pd", "4g", 0.3833, 0.8833, 0], ["Ag", "2a", 0, 0, 0], ["In", "2c", 0, 0.5, 0.5], ["In", "8j", 0.0633, 0.2036, 0.5]], "relaxed_in": "r²SCAN", "starting_structure": "a calculated one from the Alexandria database"}, "ground_state": {"method": "r²SCAN", "program": "our DFT code", "energy_above_hull_meV_per_atom": 78, "magnetic_order": "none"}, "run_times": {"this_property": ["Our DFT code, r²SCAN single point with Bader charges (20 atoms, 192 k-points): 18 s on 16 vCPUs (Intel Xeon)."]}}